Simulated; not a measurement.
{"formula": "C2H6Ag2N12", "space_group": "C2/c", "property": "refractive index and optical absorption", "method": {"name": "r²SCAN+rVV10 by independent particles, moved to HSE06's gap, without excitons, local fields, phonons or spin–orbit coupling", "program": "dft", "known_error": "In our tests on 54 crystals with direct gaps over 1.2 eV, it missed the refractive index measured below the gap by 3% on average, while Abbe numbers were about a quarter too high, and absorption near the edge was often only half the measured."}, "notes": ["The onsets share the error of HSE06's gap. In our tests on 80 compounds of Cu or Ag, HSE06 missed the measured gap by 0.35 eV on average, and was usually too narrow.", "Coordinates of k are in the reciprocal axes of the conventional cell."], "caution": "Some of these results are doubtful; see the notes after them.", "structure": {"cell": {"a": 18.107, "b": 3.418, "c": 14.338, "beta": 91.15}, "sites": [["Ag", "8f", 0.1671, 0.0783, 0.3429], ["C", "8f", 0.1783, 0.4224, 0.5662], ["N", "8f", 0.0555, 0.1443, 0.8781], ["N", "8f", 0.0904, 0.4069, 0.1516], ["N", "8f", 0.1047, 0.4598, 0.567], ["N", "8f", 0.1534, 0.3577, 0.1991], ["N", "8f", 0.2097, 0.4609, 0.1471], ["N", "8f", 0.2166, 0.3003, 0.4899], ["H", "8f", 0.0139, 0.0561, 0.3804], ["H", "8f", 0.0376, 0.3469, 0.831], ["H", "8f", 0.0581, 0.28, 0.9414]], "relaxed_in": "r²SCAN+rVV10", "starting_structure": "a measured one from the Crystallography Open Database"}, "values": {"refractive_index_at_long_wavelengths": 2.07, "electronic_permittivity": 4.28, "refractive_index_at_589_nm": 2.61, "refractive_index_at_589_nm_by_polarisation": {"along b": 1.87, "at 21° from a": 2.45, "at 22° from c": 3.31}, "birefringence_at_long_wavelengths": 0.511, "birefringence_at_589_nm": 1.438, "abbe_number": null, "onset_of_direct_absorption_at_1_per_μm_eV": 2.06, "onset_above_band_gap_eV": 0.35, "onset_of_direct_absorption_at_10_per_μm_eV": 2.27, "direct_absorption_at_589_nm_per_μm": 1.7, "efficiency_of_an_ideal_solar_cell_0.5_μm_thick_by_direct_absorption_percent": 14.9}, "ground_state": {"method": "r²SCAN+rVV10", "program": "dft", "energy_above_hull_meV_per_atom": 296, "magnetic_order": "none"}, "notes_on_the_results": {"notes": ["Every transition is moved up by 0.98 eV, which makes the least direct gap 1.95 eV, as in HSE06. The band gap in HSE06 is 1.71 eV, and without phonons nothing is absorbed between the two.", "The transition across r²SCAN+rVV10's least direct gap, at the zone-boundary point k = (1, 0, 0), is forbidden or nearly so: its Kane energy 2|p|²/m is under 0.01 eV. The first transition at that point whose mean Kane energy is 1 eV or more lies 1.82 eV higher.", "Some polarisation reaches 1 per μm at 2.03 eV, and at 2.16 eV all of them do, a spread of 0.14 eV. The first polarisation lies at 17° from c and the last along b, 90° apart.", "Up to 9 eV, the mean ε₂, smoothed, has 5 peaks, of which the lowest in energy and the most prominent are 5.0 at 2.4 eV, 4.7 at 3.8 eV, 2.6 at 6.3 eV and 2.9 at 8.3 eV.", "Light of 589 nm lies above the direct gap, so the index there is the real part of a complex one, which we haven't tested and which can change fast with the wavelength. The mean index doesn't rise from 656 nm to 486, where it is 2.36 and 2.01, so it has no Abbe number.", "Sunlight (AM1.5G) offers 22.1 mA/cm² above the band gap of 1.71 eV, of which a film 500 nm thick on a mirror, with no reflection at its front, absorbs 11.6 by direct transitions. With only the radiative loss of a perfect absorber with that gap, a film's efficiency would be 14.9%. That is as uncertain as the absorption near the edge.", "The shift exceeds the gap that it corrects, so the strength of the absorption near the edge is uncertain. Local fields would lower the index and the absorption most for light polarised perpendicular to its layers. In our tests on four layered semiconductors, that index less the one within the layers was 0.2 to 0.6 too high, so a large birefringence may be half the real one, and a small one many times too small or of the wrong sign.", "The remaining notes are on the crystal's structure and ground state.", "Its volume ends 8% smaller than in the measured structure from which it began. The calculation leaves out thermal and zero-point expansion.", "At its size, the gap in r²SCAN+rVV10 is typically 20 to 40% too narrow, by our tests, and can be under half the real one."]}, "run_times": {"this_property": ["HSE06 single point with band energies (44 atoms, 40 k-points, bands at 4 k-points): 59 s on 32 vCPUs (AMD EPYC).", "r²SCAN+rVV10 single point with independent-particle optics, 2 runs (44 atoms, 80 k-points): 27 s (1 k-point for the optics, 53 empty bands) and 12 min (107 empty bands) on 16 vCPUs (AMD EPYC).", "Together these used 3.8 vCPU-hours."]}}